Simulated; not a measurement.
{"formula": "Mg2SeS", "space_group": "P-4m2", "property": "Raman spectrum", "method": {"name": "harmonic modes at Γ, from force constants, Born charges and Raman tensors by perturbation theory in r²SCAN, with Placzek's formula for a powder's areas at 532 nm and 300 K, off resonance", "program": "The DFT code, with our own scripts for the modes, their symmetries and their areas", "known_error": "In our tests on 40 insulators, half of 110 measured Raman lines were met within 1.4%, and nine in ten within 7%; the line of largest area was the one that is measured strongest in 8 of 10 crystals (whose spectra we took from memory), and no efficiency was set against a measured one."}, "notes": ["Strongest means of largest area. Widths aren't calculated, and a narrow line may stand taller.", "Only a few kinds of bond are examined in naming a mode's motion, so it may also stretch others.", "Stability away from Γ wasn't calculated.", "The remaining notes are on the crystal's structure and ground state.", "The gap in r²SCAN is typically 20 to 30% too narrow, by our tests."], "structure": {"cell": {"a": 4.106, "c": 5.797}, "sites": [["Mg", "2g", 0, 0.5, 0.2627], ["Se", "1a", 0, 0, 0], ["S", "1c", 0.5, 0.5, 0.5]], "relaxed_in": "r²SCAN", "starting_structure": "a calculated one from the Materials Project"}, "values": {"lines_allowed_by_symmetry": 6, "strongest_line_cm-1": 332, "strongest_line_percent_of_area": 48, "strongest_line_efficiency_1e-9_per_cm_per_sr": 25, "total_efficiency_1e-9_per_cm_per_sr": 51, "lines": [{"frequency_cm-1": 108, "symmetry": "E", "area_percent_of_strongest": "<1", "kinetic_energy_and_motion": "Mg 40%, S 32%, Se 28%"}, {"frequency_cm-1": 220, "symmetry": "B2", "area_percent_of_strongest": 12, "kinetic_energy_and_motion": "Se 48%, S 37%"}, {"frequency_cm-1": 278, "symmetry": "E", "area_percent_of_strongest": 34, "kinetic_energy_and_motion": "Mg 77%, Se 22%; stretches Mg–Se"}, {"frequency_cm-1": 311, "symmetry": "B2", "area_percent_of_strongest": 22, "kinetic_energy_and_motion": "Mg 55%, S 43%; stretches Mg–S"}, {"frequency_cm-1": 321, "symmetry": "E", "area_percent_of_strongest": 41, "kinetic_energy_and_motion": "Mg 53%, S 47%; stretches Mg–S"}, {"frequency_cm-1": 332, "symmetry": "A1", "area_percent_of_strongest": 100, "kinetic_energy_and_motion": "Mg 100%; stretches Mg–Se and Mg–S"}], "optical_modes_by_where_symmetry_allows_them": {"Raman": "A1", "Raman and infrared": "2B2 + 3E"}, "mean_electronic_permittivity": 4.01}, "ground_state": {"method": "r²SCAN", "program": "dft", "energy_above_hull_meV_per_atom": 26, "magnetic_order": "none"}, "notes_on_the_results": {"notes": ["In the vibration at 332 cm⁻¹, with the largest move of an atom taken as 0.1 Å, the first-order changes of length include +0.06 Å for Mg–S (2.47 Å long) and −0.06 Å for Mg–Se (2.56 Å long).", "Polar modes are given at their transverse frequencies, with only the Raman area that is scattered within about 15 cm⁻¹ of those. Their longitudinal and oblique waves scatter at other frequencies, up to 394 cm⁻¹, and are left out of the lines, the total and the shares."]}, "run_times": {"this_property": ["r²SCAN DFPT Γ-point phonons, permittivity and Born charges with their ground state (4 atoms, 96 k-points, further k-points of its own for the field's response): 31 s on 4 vCPUs (Intel Xeon 6975P-C).", "r²SCAN DFPT Raman tensors and χ⁽²⁾ with their ground state (4 atoms, 48 k-points, 384-point k-mesh for the density and further k-points of its own for the field's response): 51 s on 16 vCPUs (Intel Xeon).", "Together these used 16 vCPU-minutes."]}}